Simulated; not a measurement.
{"formula": "Rb3Nb2AsSe11", "space_group": "Cc", "property": "relaxed structure and ground state", "method": {"name": "r²SCAN", "program": "ABINIT 10.8.3", "in_general": "The crystal is relaxed with density functional theory in ABINIT, a plane-wave PAW code, using r²SCAN, a meta-GGA functional, with spin. DFT starts from a learned potential's guess (PET-MAD or PET-OMat) where that lies near the starting structure, and from the starting structure too where the guess goes far. A few collinear magnetic orders are tried wherever a moment survives, and the relaxation keeps the starting symmetry unless such an order lowers it. All this is at 0 K, for perfectly ordered crystals, without zero-point energy, spin–orbit coupling, a Hubbard U or long-range dispersion forces. ABINIT's PAW files are the JTH set, which was made with PBE."}, "values": {"volume_Å3_per_atom": 30.6, "density_g_per_cm3": 4.42, "formation_energy_eV_per_atom": -0.878, "band_gap_eV": 1.45, "least_direct_gap_eV": 1.53, "magnetic_order": "none"}, "structure": {"cell": {"a": 15.263, "b": 13.598, "c": 10.155, "beta": 99.14}, "sites": [["Rb", "4a", 0, 0.0676, 0], ["Rb", "4a", 0.1123, 0.4193, 0.7588], ["Rb", "4a", 0.2499, 0.0759, 0.6675], ["Nb", "4a", 0.199, 0.229, 0.2739], ["Nb", "4a", 0.3833, 0.2975, 0.0891], ["As", "4a", 0.464, 0.1609, 0.8258], ["Se", "4a", 0.0319, 0.1661, 0.6749], ["Se", "4a", 0.09, 0.3059, 0.0801], ["Se", "4a", 0.1162, 0.3414, 0.4288], ["Se", "4a", 0.133, 0.0815, 0.3307], ["Se", "4a", 0.2057, 0.2067, 0.0184], ["Se", "4a", 0.2971, 0.4596, 0.0269], ["Se", "4a", 0.3034, 0.404, 0.2472], ["Se", "4a", 0.3261, 0.2553, 0.4767], ["Se", "4a", 0.3668, 0.168, 0.2938], ["Se", "4a", 0.3977, 0.319, 0.8348], ["Se", "4a", 0.3959, 0.107, 0.0153]], "relaxed_in": "r²SCAN", "starting_structure": "a measured one from the Crystallography Open Database", "before_relaxation": {"space_group": "Cc", "cell": {"a": 15.111, "b": 13.242, "c": 10.041, "beta": 99.77}, "sites": [["Rb", "4a", 0, 0.0679, 0], ["Rb", "4a", 0.1149, 0.4234, 0.7541], ["Rb", "4a", 0.2502, 0.0785, 0.6734], ["Nb", "4a", 0.2013, 0.2259, 0.2726], ["Nb", "4a", 0.3851, 0.2929, 0.0881], ["As", "4a", 0.4683, 0.157, 0.822], ["Se", "4a", 0.0344, 0.1689, 0.6731], ["Se", "4a", 0.0906, 0.3072, 0.0764], ["Se", "4a", 0.1208, 0.3407, 0.4305], ["Se", "4a", 0.131, 0.0796, 0.3308], ["Se", "4a", 0.2054, 0.2043, 0.0143], ["Se", "4a", 0.2986, 0.4602, 0.025], ["Se", "4a", 0.3064, 0.4039, 0.2467], ["Se", "4a", 0.3319, 0.2492, 0.4788], ["Se", "4a", 0.3697, 0.1599, 0.2932], ["Se", "4a", 0.3976, 0.3171, 0.8299], ["Se", "4a", 0.4001, 0.0993, 0.0108]]}}, "measured": ["Measured at an unlisted temperature: a = 15.111 Å, b = 13.242 Å, c = 10.041 Å and β = 99.77° (Do and Kanatzidis, Journal of Alloys and Compounds 381, 41, 2004; COD 1536471). The relaxed volume is 5.1% larger. In the measured cell, the relaxed fractional coordinates put every atom within 0.12 Å of its measured place."], "notes_on_the_results": {"notes": ["Relaxed Rb₃Nb₂AsSe₁₁: space group Cc, 34 atoms in the primitive cell, 30.60 Å³ per atom, 4.42 g/cm³", "Neighbours: Rb1 has 11 Se at 3.48 to 4.25 Å and 1 Nb at 4.24 Å [1 more Se at 4.48 Å]. Rb2 has 10 Se at 3.52 to 4.14 Å and 1 As at 4.11 Å [1 more Se at 4.28 Å]. Rb3 has 10 Se at 3.38 to 4.20 Å and 1 As at 3.60 Å [2 more Se at 4.62 to 4.64 Å]. Nb1 has 7 Se at 2.36 to 2.90 Å [distorted NbSe₇ pentagonal bipyramid]. Nb2 has 7 Se at 2.35 to 2.96 Å [distorted NbSe₇ pentagonal bipyramid]. As has 3 Se (1 at 2.38, 1 at 2.39 and 1 at 2.44 Å) and 2 Rb at 3.60 and 4.11 Å. Se1 and Se4 have 1 Nb at 2.35 to 2.36 Å and 4 Rb at 3.38 to 3.71 Å. Se2 has 1 Se at 2.38 Å, 1 Nb at 2.59 Å (Se–Se–Nb 64°) and 3 Rb (1 at 3.56, 1 at 3.67 and 1 at 4.14 Å). Se3 has 1 As at 2.39 Å, 1 Nb at 2.65 Å (As–Se–Nb 105°) and 2 Rb at 3.52 and 3.68 Å. Se5 has 1 Se at 2.38 Å, 2 Nb at 2.63 and 2.96 Å and 4 Rb at 3.64 to 4.15 Å. Se6 and Se8 have 1 Se at 2.35 to 2.37 Å, 1 Nb at 2.59 to 2.62 Å (Se–Se–Nb 63 to 64°) and 2 Rb at 3.43 to 3.64 Å. Se7 and Se9 have 1 Se at 2.35 to 2.37 Å, 2 Nb at 2.60 to 2.90 Å and 2 Rb at 3.65 to 4.00 Å. Se10 and Se11 have 1 As at 2.38 to 2.44 Å, 1 Nb at 2.64 to 2.71 Å (As–Se–Nb 89 to 92°) and 3 Rb at 3.81 to 4.25 Å. The shortest Nb–Nb distance is 3.74 Å.", "Formation energy: −0.878 eV per atom, from bcc Rb (space group Im-3m), bcc Nb (space group Im-3m), black As (space group Cmce, not its usual form) and trigonal Se (space group P3_121).", "Magnetism: no moments survive from a start with parallel spins.", "Band gap (r²SCAN): 1.45 eV, indirect, from Γ to a point near k = (0.89, 0, −0.56). The least direct gap is 1.53 eV, at a point near k = (0.74, 0, 0.41). Here k is in the reciprocal axes of the conventional cell."]}, "run_times": {"this_calculation": ["The learned potential PET-MAD, first guess at the structure, which DFT may not use (34 atoms): 11 s on 4 vCPUs (AMD EPYC).", "ABINIT, r²SCAN single point, 2 runs (34 atoms): 13 min (24 k-points) and 19 min (9 k-points, spin-polarised, light settings) on 16 vCPUs (Intel Xeon).", "The learned potential PET-OMat, finite-difference Hessian to precondition DFT's relaxation (34 atoms): 16 s on 4 vCPUs (Intel Xeon).", "ABINIT, r²SCAN relaxation (34 atoms, 9 k-points, 4 steps): 31 min on 16 vCPUs (Intel Xeon).", "ABINIT, r²SCAN single point with band energies (34 atoms, 12 k-points, bands at 85 k-points): 32 min on 16 vCPUs (Intel Xeon).", "Together these used 25 vCPU-hours."]}}